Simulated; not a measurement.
{"material": "amorphous SiO₂/largely crystalline HfO₂ with an oxide layer of 50% B and 50% Ca", "family": "dipole layers between amorphous silica and largely crystalline hafnia", "design": {"dopant": "Ca", "codopant": "B", "share": 50}, "added_cations_1e14_per_cm2": {"B": 3.63, "Ca": 3.63}, "method": "Learned potentials made this structure. NEP89 quenched the two films, and PET-MAD relaxed them, and then, with every mass set to 25 u, melted the middle of the stack at 5000 K, held it at 3200 K for 4.5 ps, cooled it to 1400 K in 9 ps and then to 100 K, and relaxed it. r²SCAN at 500 eV (PAW, Γ point, dipole correction) then relaxed it for up to 12 steps, towards 0.12 eV/Å. Atoms tagged 0 stayed where the potentials put them, and those tagged 2 moved as one body. The undoped stacks' and crystalline oxides' values were calculated beforehand in the DFT code, with the same PAW files. A threshold shift is the vacuum step of a blank, which is the same stack with a layer of HfO₂, less this stack's.", "check_against_measurements": "This method missed its check: for six elements, differences between mean shifts were 0.32 V off, where 0.25 was allowed and predicting no change gives 0.44. That supports a large change's direction, and not its size. The other quantities are unchecked. No measured shift was compared for B. No measured shift was compared for Ca.", "limits": "There is no silicon channel, gate metal or fixed charge, and the layer was put at the interface by hand. The potentials have no explicit long-range electrostatics. PET-MAD's energies favour large dipoles more than r²SCAN's do, so it probably exaggerates differences between layers. The slab's free faces can set its gap. The melt's height is fixed by an assumed volume for each oxide, which the added thickness mostly repeats.", "note": "This is one small glass. Its step scatters from glass to glass by 0.6 to 1.2 V, depending on the layer, so only the mean of many is a prediction. A state's shares are as the DFT code divides it among the atoms, and another division would give other shares.", "zero_of_the_shifts": "The blank only adds HfO₂ to HfO₂, which should shift nothing, yet its vacuum step lies 0.26 ± 0.05 V from that of the stack with no layer, for an unknown cause. So the zero of these shifts is unsure by about that much, and those from the blank were mostly more negative than the measured ones.", "threshold_shift_of_all_cells_V": {"mean": -0.657, "standard_error": 0.076, "cells": 128, "mean_from_the_stack_with_no_layer": -0.392}, "r2SCAN": {"vacuum_step_hafnia_less_silica_eV": -0.933, "slab_gap_eV": 3.818, "highest_filled_state_shares": {"Si": 0.03, "O": 0.94, "Hf": 0.01, "Ca": 0.02, "B": 0.0}, "lowest_empty_state_shares": {"Si": 0.0, "O": 0.39, "Hf": 0.6, "Ca": 0.0, "B": 0.0}, "threshold_shift_V": -0.908, "largest_force_left_eV_per_angstrom": 0.085, "dopants": {"B": {"effective_coordination_number": 3.22, "oxygen_bond_angstrom": 1.403, "share_of_its_oxygens_on_Si": 0.0, "share_of_its_oxygens_on_Hf": 0.92}, "Ca": {"effective_coordination_number": 4.56, "oxygen_bond_angstrom": 2.31, "share_of_its_oxygens_on_Si": 0.5, "share_of_its_oxygens_on_Hf": 0.56}}, "Si_O_Si_bridges": 44, "oxygens_on_one_Si": 8, "O_O_bonds": 0}, "structure_from_the_learned_potentials": {"cell_angstrom": [10.5, 10.5, 29.0], "elements": "Si O O O O Si Si O O O Si O Si O O Si Si O Si Si O O O O O O O Si O O Si O O O O O O O Si O Si Si O O Si O Si O O O O Si O O O O Si O O O Si O O Si O O Si O O Si Si Si O O O O Hf O O Hf Hf O O O O O Hf O O O O O Hf O O O Hf O O O O O O Hf O O Hf Hf Hf O O O O O Hf O O Hf Hf Hf O O Hf O O Hf O O O O Hf Hf O O Hf O Hf O Hf Hf O Hf Hf O Ca Ca O O B O Ca B B B O O O O O O O Ca", "tags": "111110100100100011010101010011010011110010011010100100100001111001011011112111211211121112121122212211112122121221111112222221212122112222122222111111111111111111", "positions_angstrom": [[6.484, 6.099, 13.124], [8.023, 9.924, 12.581], [2.027, 8.391, 11.58], [2.016, 5.506, 17.911], [4.323, 7.878, 12.306], [1.683, 9.349, 6.128], [9.093, 7.095, 9.752], [3.358, 4.165, 8.723], [4.925, 0.256, 5.885], [8.72, 8.58, 10.322], [9.61, 0.079, 6.312], [5.833, 0.377, 8.352], [3.141, 1.956, 11.705], [0.012, 7.313, 9.004], [5.95, 8.423, 5.556], [5.747, 9.278, 8.622], [8.114, 2.051, 10.311], [2.338, 3.327, 12.216], [7.364, 8.308, 6.4], [5.952, 1.232, 12.629], [2.105, 6.207, 7.971], [10.496, 4.491, 12.487], [8.967, 1.576, 6.134], [7.941, 5.198, 13.032], [4.511, 8.769, 7.676], [5.64, 8.873, 10.18], [7.072, 8.589, 7.983], [4.584, 9.181, 6.082], [9.08, 0.77, 10.534], [2.326, 0.597, 12.045], [1.116, 0.447, 8.433], [2.5, 8.538, 18.571], [8.209, 4.13, 6.824], [3.106, 8.949, 5.404], [4.022, 1.197, 16.072], [2.302, 5.949, 12.47], [6.787, 1.73, 11.258], [5.504, 10.138, 12.488], [8.014, 2.541, 7.056], [8.266, 6.064, 8.724], [2.895, 0.063, 16.133], [0.682, 6.831, 7.599], [0.907, 7.991, 6.521], [0.004, 9.725, 12.041], [5.654, 8.687, 11.801], [1.533, 2.036, 8.418], [9.015, 9.856, 11.368], [8.243, 2.182, 8.628], [1.45, 4.933, 10.245], [2.145, 10.183, 7.44], [6.48, 2.259, 6.648], [1.453, 9.902, 11.393], [10.131, 0.107, 7.869], [10.202, 5.732, 6.943], [6.361, 1.607, 14.148], [7.892, 6.78, 6.231], [8.597, 5.654, 7.175], [3.987, 2.076, 7.458], [8.492, 9.428, 5.992], [9.228, 6.154, 11.047], [1.462, 4.65, 11.83], [3.508, 6.545, 10.186], [8.628, 3.496, 10.929], [5.31, 1.259, 7.089], [0.48, 10.253, 5.434], [3.451, 1.999, 10.119], [3.064, 2.584, 8.656], [1.328, 10.252, 9.843], [6.764, 7.581, 12.356], [2.675, 5.5, 9.291], [3.076, 7.166, 11.621], [9.004, 4.781, 11.843], [4.961, 6.152, 17.655], [7.588, 2.788, 19.737], [2.05, 9.212, 21.782], [0.334, 2.551, 19.527], [5.73, 2.229, 16.076], [3.66, 9.083, 16.151], [9.048, 9.212, 21.78], [0.598, 9.344, 18.182], [2.079, 6.735, 19.522], [3.8, 8.886, 23.594], [3.689, 10.348, 19.82], [3.866, 2.534, 19.613], [7.364, 7.716, 19.245], [2.045, 1.239, 21.58], [0.498, 4.08, 18.177], [0.369, 5.353, 19.91], [3.848, 5.347, 19.857], [5.549, 3.96, 21.78], [7.274, 0.201, 19.915], [9.05, 3.964, 21.784], [5.438, 6.862, 19.513], [0.477, 8.168, 16.556], [3.798, 1.193, 23.534], [0.298, 6.445, 23.545], [3.8, 10.325, 22.064], [3.816, 7.88, 20.244], [7.299, 6.444, 23.54], [2.05, 3.964, 21.779], [9.255, 6.685, 17.3], [1.815, 10.385, 14.99], [4.483, 3.829, 15.994], [5.755, 1.764, 19.433], [0.301, 3.634, 23.594], [6.688, 8.717, 16.288], [5.548, 7.739, 23.17], [0.298, 10.327, 22.065], [3.874, 4.186, 17.985], [7.297, 3.634, 23.596], [0.415, 0.082, 19.87], [0.298, 8.887, 23.593], [9.046, 1.24, 21.584], [9.948, 3.836, 16.409], [4.905, 7.508, 16.124], [5.682, 3.256, 18.065], [9.117, 1.938, 17.548], [9.151, 1.189, 19.381], [9.068, 6.557, 19.358], [9.048, 7.74, 23.171], [9.05, 6.491, 21.586], [3.8, 6.444, 23.542], [5.548, 2.488, 23.17], [5.546, 1.239, 21.584], [0.298, 1.194, 23.537], [2.154, 1.504, 19.344], [7.297, 8.885, 23.595], [3.562, 6.678, 15.01], [5.546, 6.487, 21.587], [2.18, 2.998, 17.842], [9.049, 2.488, 23.17], [2.048, 7.741, 23.174], [9.504, 7.21, 14.995], [7.111, 5.193, 19.932], [0.299, 5.079, 22.071], [5.55, 9.21, 21.778], [3.8, 5.077, 22.069], [7.299, 1.193, 23.541], [7.021, 9.476, 18.078], [7.299, 5.076, 22.068], [2.047, 6.491, 21.589], [2.049, 2.489, 23.166], [7.3, 10.327, 22.067], [3.798, 3.635, 23.594], [8.309, 5.289, 15.505], [7.862, 8.658, 14.333], [1.979, 0.325, 17.599], [0.19, 7.788, 19.429], [3.748, 8.99, 19.272], [5.296, 5.227, 12.615], [1.887, 8.215, 14.711], [8.898, 2.93, 16.65], [9.902, 7.363, 16.276], [7.804, 4.097, 19.395], [8.863, 4.527, 18.672], [6.449, 6.564, 14.71], [9.072, 9.897, 18.138], [5.052, 8.73, 18.526], [6.186, 0.81, 17.667], [7.689, 3.138, 16.054], [4.509, 2.041, 12.514], [3.786, 4.658, 14.065]]}, "structure_after_r2SCAN": {"cell_angstrom": [10.5, 10.5, 29.0], "elements": "Si O O O O Si Si O O O Si O Si O O Si Si O Si Si O O O O O O O Si O O Si O O O O O O O Si O Si Si O O Si O Si O O O O Si O O O O Si O O O Si O O Si O O Si O O Si Si Si O O O O Hf O O Hf Hf O O O O O Hf O O O O O Hf O O O Hf O O O O O O Hf O O Hf Hf Hf O O O O O Hf O O Hf Hf Hf O O Hf O O Hf O O O O Hf Hf O O Hf O Hf O Hf Hf O Hf Hf O Ca Ca O O B O Ca B B B O O O O O O O Ca", "tags": "111110100100100011010101010011010011110010011010100100100001111001011011112111211211121112121122212211112122121221111112222221212122112222122222111111111111111111", "positions_angstrom": [[6.666, 5.913, 12.997], [8.012, 9.786, 12.473], [2.18, 8.433, 11.507], [2.768, 4.975, 17.618], [4.432, 7.798, 12.323], [1.683, 9.349, 6.128], [9.114, 7.047, 9.747], [3.358, 4.165, 8.723], [4.925, 0.256, 5.885], [8.716, 8.521, 10.282], [9.61, 0.079, 6.312], [5.833, 0.377, 8.352], [3.22, 1.933, 11.695], [0.012, 7.313, 9.004], [5.95, 8.423, 5.556], [5.747, 9.278, 8.622], [8.196, 1.987, 10.259], [2.512, 3.352, 12.223], [7.364, 8.308, 6.4], [6.069, 1.141, 12.479], [2.105, 6.207, 7.971], [10.634, 4.426, 12.483], [8.967, 1.576, 6.134], [8.086, 4.996, 12.892], [4.511, 8.769, 7.676], [5.669, 8.81, 10.163], [7.072, 8.589, 7.983], [4.584, 9.181, 6.082], [9.153, 0.703, 10.495], [2.294, 0.65, 12.03], [1.116, 0.447, 8.433], [3.265, 8.011, 18.196], [8.209, 4.13, 6.824], [3.106, 8.949, 5.404], [4.735, 0.872, 15.885], [2.416, 5.995, 12.475], [6.822, 1.662, 11.088], [5.535, 10.082, 12.403], [8.014, 2.541, 7.056], [8.266, 6.064, 8.724], [3.613, -0.265, 15.844], [0.682, 6.831, 7.599], [0.907, 7.991, 6.521], [0.03, 9.617, 12.01], [5.78, 8.609, 11.787], [1.533, 2.036, 8.418], [9.054, 9.787, 11.301], [8.243, 2.182, 8.628], [1.501, 4.946, 10.291], [2.145, 10.183, 7.44], [6.48, 2.259, 6.648], [1.488, 9.9, 11.391], [10.131, 0.107, 7.869], [10.202, 5.732, 6.943], [6.742, 1.555, 13.865], [7.892, 6.78, 6.231], [8.597, 5.654, 7.175], [3.987, 2.076, 7.458], [8.492, 9.428, 5.992], [9.36, 6.08, 11.006], [1.607, 4.665, 11.878], [3.577, 6.531, 10.136], [8.822, 3.381, 10.858], [5.31, 1.259, 7.089], [0.48, 10.253, 5.434], [3.49, 1.984, 10.104], [3.064, 2.584, 8.656], [1.326, 10.255, 9.842], [6.866, 7.43, 12.26], [2.675, 5.5, 9.291], [3.179, 7.173, 11.56], [9.184, 4.669, 11.748], [5.74, 5.665, 17.43], [8.42, 2.321, 19.405], [2.841, 8.697, 21.457], [1.123, 2.066, 19.327], [6.45, 1.888, 15.86], [4.412, 8.793, 15.792], [9.84, 8.697, 21.456], [1.356, 8.862, 17.833], [2.836, 6.225, 19.198], [4.592, 8.37, 23.27], [4.434, 9.824, 19.494], [4.656, 2.022, 19.31], [8.134, 7.282, 18.984], [2.837, 0.724, 21.256], [1.221, 3.52, 17.868], [1.13, 4.854, 19.576], [4.608, 4.851, 19.58], [6.34, 3.445, 21.456], [8.065, -0.256, 19.61], [9.841, 3.448, 21.459], [6.226, 6.398, 19.228], [1.104, 7.749, 16.174], [4.59, 0.678, 23.21], [1.089, 5.93, 23.22], [4.592, 9.809, 21.739], [4.573, 7.386, 19.911], [8.091, 5.928, 23.215], [2.842, 3.448, 21.454], [9.883, 6.312, 16.987], [2.512, 10.077, 14.719], [5.208, 3.472, 15.788], [6.566, 1.319, 19.149], [1.093, 3.119, 23.269], [7.423, 8.341, 16.031], [6.34, 7.224, 22.846], [1.09, 9.811, 21.74], [4.605, 3.711, 17.762], [8.089, 3.119, 23.271], [1.192, -0.43, 19.546], [1.09, 8.372, 23.269], [9.838, 0.725, 21.259], [10.708, 3.553, 16.0], [5.537, 7.151, 16.015], [6.48, 2.859, 17.832], [10.16, 1.679, 17.262], [9.969, 0.75, 19.062], [9.828, 6.091, 19.034], [9.84, 7.225, 22.846], [9.842, 5.976, 21.262], [4.592, 5.928, 23.218], [6.34, 1.973, 22.845], [6.338, 0.724, 21.259], [1.09, 0.678, 23.212], [2.934, 1.0, 19.067], [8.089, 8.37, 23.27], [4.119, 6.265, 15.037], [6.338, 5.972, 21.262], [2.925, 2.481, 17.575], [9.841, 1.973, 22.845], [2.84, 7.226, 22.85], [10.018, 6.815, 14.676], [7.892, 4.71, 19.614], [1.091, 4.563, 21.747], [6.342, 8.695, 21.454], [4.591, 4.562, 21.744], [8.091, 0.677, 23.216], [7.81, 9.04, 17.801], [8.091, 4.56, 21.744], [2.839, 5.976, 21.265], [2.841, 1.973, 22.842], [8.092, 9.811, 21.742], [4.59, 3.119, 23.27], [8.844, 4.916, 15.27], [8.405, 8.277, 14.052], [2.719, -0.144, 17.319], [0.956, 7.296, 19.065], [4.492, 8.481, 18.934], [5.451, 5.085, 12.488], [2.671, 7.881, 14.484], [9.752, 2.574, 16.294], [10.498, 6.967, 15.927], [8.579, 3.633, 19.043], [9.619, 4.091, 18.309], [6.857, 6.304, 14.573], [9.844, 9.531, 17.784], [5.793, 8.236, 18.159], [6.981, 0.39, 17.384], [8.492, 2.651, 15.777], [4.61, 1.958, 12.49], [4.154, 4.278, 14.03]]}, "run_times": ["melt and quench of 2 cells with the learned potential PET-MAD, 64 runs (162 atoms): 2,116 to 6,489 s each on 4 vCPUs (AMD EPYC, Intel Xeon).", "r²SCAN relaxation, 128 runs (162 atoms): 113 to 1,052 s each on 16 vCPUs (AMD EPYC, Intel Xeon).", "HSE06 single point, 4 runs (162 atoms): 430 to 796 s each on 16 vCPUs (AMD EPYC, Intel Xeon)."]}